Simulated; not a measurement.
{"formula": "Lu2Ni3B6", "space_group": "Cmmm", "property": "Bader charges", "method": {"name": "r²SCAN, with Bader's analysis of the density", "program": "our DFT code", "known_error": "In our tests on over 100 crystals, our DFT code's and VASP's mean charges of an element differed by 0.01 e in the median, and by about 0.3 e at most, in perchlorates, where our DFT code's match a calculation with all the electrons."}, "notes": ["Sites are numbered by element in the order of the structure's list, and are given only where an element's atoms differ by 0.05 e or more.", "A Bader charge is not an oxidation state: in a salt it's usually smaller, and in an alloy it also counts how the atoms share the space.", "Our own script averages the atoms' charges, and gives any maximum of the density on a bond between two like atoms of a non-metal or metalloid to those atoms.", "Electrons between the atoms, as in an electride, count as an atom's unless the density has a maximum there."], "caution": "The crystal's structure or ground state is in some doubt; see the notes after the results.", "structure": {"cell": {"a": 7.598, "b": 8.557, "c": 3.401}, "sites": [["Lu", "4i", 0, 0.2239, 0], ["Ni", "2c", 0.5, 0, 0.5], ["Ni", "4g", 0.2737, 0, 0], ["B", "4h", 0.1125, 0, 0.5], ["B", "8q", 0.2331, 0.3497, 0.5]], "relaxed_in": "r²SCAN", "starting_structure": "a measured one from the Crystallography Open Database"}, "values": {"mean_charges_e": {"Lu": 1.79, "Ni": -0.15, "B": -0.52}, "charges_of_unlike_sites_e": {"B1": -0.48, "B2": -0.54}, "mean_basin_volumes_Å3": {"Lu": 12.2, "Ni": 11.1, "B": 8.8}}, "ground_state": {"method": "r²SCAN", "program": "our DFT code", "energy_above_hull_meV_per_atom": 0, "magnetic_order": "ferromagnetic", "kind_of_order_is_decided_in_this_method": false}, "notes_on_the_results": {"notes": ["The remaining notes are on the crystal's structure and ground state.", "The magnetic order is undecided, since the lowest states are too close to rank with confidence. DFT often gives a metal weak moments that the real one lacks, so this one's may not be real."]}, "run_times": {"this_property": ["Our DFT code, r²SCAN single point with Bader charges (11 atoms, 960 k-points, spin-polarised): 67 s on 16 vCPUs (AMD EPYC)."]}}